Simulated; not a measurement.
{"formula": "BaV6O11", "space_group": "P6_3/mmc", "property": "the elastic constants, and the bulk, shear and Young's moduli", "method": {"name": "small strains, starting from the crystal as relaxed in optB88-vdW", "program": "VASP 6.6.1", "run_in": "optB88-vdW", "as_run": ["VASP strained the relaxed crystal, in optB88-vdW."], "in_general": "The cell is strained slightly along each independent direction, its atoms are relaxed, and the elastic constants are read from the stresses, in the ground state's own method and magnetic order. The moduli are Hill's means for a dense polycrystal at 0 K. They say how a perfect crystal gives at first, and nothing of when it yields or breaks. Our DFT code, VASP or ABINIT gives the forces and stresses, and our own scripts fit the constants to them. Outside our DFT code they also relax the atoms, and they correct VASP's stress for its cutoff.", "caveats": ["The ground state's runs didn't search the filling of the open d or f shell, so a state of lower energy, perhaps with a gap, may have been missed."]}, "notes": ["VASP strained the relaxed crystal, in optB88-vdW."], "structure": {"cell": {"a": 5.823, "c": 13.244}, "sites": [["Ba", "2c", "1/3", "2/3", 0.25], ["V", "2d", "1/3", "2/3", 0.75], ["V", "4e", 0, 0, 0.1465], ["V", "6g", 0.5, 0, 0], ["O", "4f", "1/3", "2/3", 0.5875], ["O", "6h", 0.8491, 0.6982, 0.25], ["O", "12k", 0.1701, 0.3402, 0.0795]], "relaxed_in": "optB88-vdW", "starting_structure": "a calculated one from the Materials Project"}, "values": {"bulk_modulus_in_GPa": null, "shear_modulus_in_GPa": null, "Young's_modulus_in_GPa": null}, "notes_on_the_results": {"notes": ["Stiffness: no result. A strained cell's calculation didn't finish."]}, "run_times": {"this_calculation": ["The learned potential PET-OMat, finite-difference Hessian to precondition DFT's relaxation, 3 runs (36 atoms): 15 to 20 s each on 4 vCPUs (AMD EPYC), summing to 50 s.", "VASP, optB88-vdW relaxation in a fixed cell for the elastic constants, 2 runs (36 atoms, 500 k-points, spin-polarised, 5 steps): 82 to 94 min each on 32 vCPUs.", "VASP, optB88-vdW relaxation in a fixed cell for the elastic constants, unfinished (36 atoms, 500 k-points, spin-polarised): 13 h on 32 vCPUs (Intel Xeon).", "Together these used 494 vCPU-hours."]}}